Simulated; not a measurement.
{"formula": "Ba3Sc2TeO9", "space_group": "P6_3mc", "property": "second-order optical susceptibility", "method": {"name": "r²SCAN perturbation theory to third order, for the electrons at low frequency with the ions held", "program": "The DFT code, with our own scripts for the figures over directions", "known_error": "In our tests on 17 crystals with gaps over 1.5 eV in r²SCAN, a main entry was typically 15% from the one measured with infrared light and at worst 3 times it, in NaNO₂, and small entries were far rougher."}, "notes": ["The response has local fields but no excitons, and keeps r²SCAN's own gap, which is about 4.0 eV on its k-mesh, though a mesh can miss the band edges.", "d is half of χ⁽²⁾, in Voigt's notation with x along a and z along c. Symmetry, and Kleinman's at low frequency, gives the entries that aren't listed, and all change sign in the inverted crystal.", "A powder's d is Kurtz and Perry's root mean square over orientations, which ignores phase matching. The largest d is a size, without its sign.", "Miller's ratio is the powder's d over the cube of the mean linear susceptibility.", "The values leave out spin–orbit coupling.", "The remaining notes are on the crystal's structure and ground state.", "The gap in r²SCAN is typically 20 to 30% too narrow, by our tests."], "values": {"powder_d_pm_per_V": 0.67, "largest_d_with_pump_and_harmonic_polarised_alike_pm_per_V": 0.8, "light_polarised_for_that_d": "at θ = 50° from z, at any φ", "d_pm_per_V": {"d31": -0.63, "d33": -0.35}, "refractive_indices_for_light_polarised": {"across c": 1.996, "along c": 1.984}, "miller_ratio_pm_per_V": 0.026}, "structure": {"cell": {"a": 5.89, "c": 14.598}, "sites": [["Ba", "2a", 0, 0, 0], ["Ba", "2b", "1/3", "2/3", 0.1515], ["Ba", "2b", "1/3", "2/3", 0.836], ["Sc", "2a", 0, 0, 0.2405], ["Sc", "2b", "1/3", "2/3", 0.5986], ["Te", "2b", "1/3", "2/3", 0.4018], ["O", "6c", 0.1631, 0.8369, 0.6629], ["O", "6c", 0.1765, 0.8235, 0.3286], ["O", "6c", 0.4838, 0.5162, 0.4839]], "relaxed_in": "r²SCAN", "starting_structure": "a guess, made by putting other elements into another crystal's structure, and relaxing or resizing it with learned potentials"}, "ground_state": {"method": "r²SCAN", "program": "dft", "energy_above_hull_meV_per_atom": 0, "magnetic_order": "none"}, "run_times": {"this_property": ["r²SCAN DFPT Raman tensors and χ⁽²⁾ with their ground state (30 atoms, 18 k-points, 50-point k-mesh for the density and further k-points of its own for the field's response): 6.7 min on 16 vCPUs (Intel Xeon)."]}}